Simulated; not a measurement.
{"formula": "GeSiS4", "space_group": "I-4", "property": "quasiparticle band gap", "method": {"name": "G₀W₀ from r²SCAN, without phonons or spin–orbit coupling, but for the values that name the coupling", "program": "dft", "known_error": "In our tests on 44 semiconductors without heavy atoms, none an oxide, G₀W₀ from r²SCAN missed the measured band gap by 0.15 eV on average, and was more often too wide."}, "notes": ["Those differ slightly, which adds to the error of any difference between the runs, and can by itself fail a check.", "For the gap with spin–orbit coupling, each band edge is moved as the coupling moves it in r²SCAN.", "Excitons absorb light below this gap: by some tens of meV in a covalent semiconductor, by up to several tenths of an eV in an oxide, and by 1 to 4 eV where molecular ions or separate groups, such as NO₂⁻ or VO₄³⁻, hold them.", "The DFT code gives the quasiparticle levels, and our own scripts extrapolate them in plane waves and k-points and interpolate them onto a denser mesh of k-points.", "Coordinates of k are in the reciprocal axes of the conventional cell."], "structure": {"cell": {"a": 5.616, "c": 8.853}, "sites": [["Ge", "2a", 0, 0, 0], ["Si", "2c", 0, 0.5, 0.25], ["S", "8g", 0.223, 0.2591, 0.1288]], "relaxed_in": "r²SCAN", "starting_structure": "a calculated one from the Alexandria database"}, "values": {"band_gap_eV": 4.18, "gap_type": "indirect", "valence_top_at": "near k = (0.65, 0.01, 0)", "conduction_bottom_at": "zone-boundary point k = (0, 0, 1)", "least_direct_gap_eV": 4.4, "least_direct_gap_at": "near k = (0.17, 0, 1)", "numerical_error_eV": 0.06, "quasiparticle_weight_at_valence_top": 0.76, "quasiparticle_weight_at_conduction_bottom": 0.79, "gap_between_the_same_states_in_r²SCAN_eV": 2.79, "gap_between_the_same_states_with_bare_exchange_eV": 10.1, "band_gap_with_spin_orbit_eV": 4.17, "least_direct_gap_with_spin_orbit_eV": 4.39}, "ground_state": {"method": "r²SCAN", "program": "dft", "energy_above_hull_meV_per_atom": 9, "band_gap_eV": 2.79, "magnetic_order": "none"}, "notes_on_the_results": {"notes": ["On 32 k-points, with the screening and the empty bands cut off at 100 eV, G₀W₀'s gap is an unconverged 4.16 eV. Extrapolating the mesh, from 16 and 32 points, changes that by +0.03 eV. Extrapolating the basis, by runs with harder PAW files and cutoffs of up to 260 eV on a coarser mesh, and by a remainder that is fitted to higher cutoffs in small cells, changes it by 0.00 eV. An edge lies between the mesh's points, where the correction is interpolated. The numerical error is about ±0.06 eV, mostly from the basis.", "Spin–orbit coupling changes r²SCAN's gap by under 0.02 eV."]}, "run_times": {"this_property": ["G₀W₀@r²SCAN quasiparticle energies with their ground state, 3 runs (6 atoms, 338 bands, 100 eV screening cutoff): from 7 s (4 k-points) to 18 s (32 k-points) on 4 vCPUs (AMD EPYC), summing to 37 s.", "G₀W₀@r²SCAN quasiparticle energies with their ground state, 3 runs (6 atoms, 4 k-points): from 25 s (362 bands, 105 eV screening cutoff) to 3.6 min (1,350 bands, 260 eV screening cutoff) on 4 vCPUs (AMD EPYC), summing to 5.0 min.", "r²SCAN single point with band energies, 2 runs (6 atoms, 4×4×4 k-mesh): 7 s (bands at 4 k-points) and 7 s (bands at 3 k-points) on 4 vCPUs (AMD EPYC).", "r²SCAN+SOC single point with band energies (6 atoms, 4×4×4 k-mesh, with a search for the band edges over many further k-points): 8 s on 16 vCPUs (AMD EPYC).", "Together these used 26 vCPU-minutes."]}}